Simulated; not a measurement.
{"formula": "K2ErPuTe4", "space_group": "P2/m", "property": "relaxed structure and formation energy", "method": {"name": "r²SCAN+rVV10", "program": "our DFT code", "known_error": "On compounds of Pa to Cm in our tests, with or without rVV10, it missed over 50 measured formation enthalpies by 0.07 to 0.08 eV per atom and 147 volumes by 2.2% on average."}, "notes": ["A learned potential took the relaxation's first steps, and DFT finished it. No distortion of lower symmetry was looked for, except any that an order of spins or orbitals brings, so the crystal may be unstable against one.", "The values with spin–orbit coupling rest on a further run, with no atom moved and the spins started along c. All the others leave it out.", "The hull is built from a list of measured and predicted phases of these elements, in the same method. Most of those were relaxed by a learned potential and then loosely by DFT, which in a few left the potential's cell as it was.", "The density takes Pu's mass number as 244.", "A label such as K1 counts that element's sites, in the structure's order.", "Our list of phases has no other structure of this formula, so none was compared.", "Er is calculated as trivalent, with its 4f electrons held in the core, so their moment and levels are left out. Its PAW file is pslibrary's, regenerated with an added f projector that was set by agreement with VASP.", "Holding 4f in the core leaves false steps in formation energy from one lanthanide to the next. The energy above the hull mostly cancels these steps. A frozen 4f shell overstates the lanthanides' contraction. In our r²SCAN tests against measured cells, insulators' volumes were typically 2% too large with Pr or Nd and 1 to 2% too small with Dy to Tm, against 0.5% too large with Y, La or Lu.", "A partly filled 5f shell has several states in r²SCAN, and a calculation can end in one that is up to 0.1 eV per atom above the lowest, with another gap and another ranking of the magnetic orders.", "The moments on plutonium are the spins alone, without the orbital moment, which opposes the spin and is usually as large or larger. The real moments on plutonium, and their order, may be quite different, or they may vanish. With five 5f electrons plutonium's real moment is about 1 μB at most, and with six it is zero, so a larger spin here doesn't mean a larger real moment.", "Plutonium has no stable isotope, so this crystal is radioactive.", "Its gap is called direct or indirect in the zone of the magnetic cell, which is twice as large as the crystal's primitive cell and folds its bands.", "The formation energy isn't corrected for spin–orbit coupling.", "With moments on an open 5f shell, the gap in r²SCAN+rVV10 was typically one to two thirds of HSE06's in our tests, both without spin–orbit coupling, which may narrow them.", "With spin–orbit coupling a gap in r²SCAN+rVV10 is usually too narrow, so it needn't be nearer the real one than the gap without.", "Its values with spin–orbit coupling are our DFT code's without it, plus the changes that VASP finds in r²SCAN, since our DFT code can't add it with our PAW files that hold 4f electrons in the core.", "r²SCAN+rVV10 can choose the wrong magnetic order, or give one to a crystal that really has none."], "structure": {"cell": {"a": 7.836, "b": 4.486, "c": 8.466, "beta": 107.77}, "sites": [["K", "1a", 0, 0, 0], ["K", "1e", 0.5, 0.5, 0], ["Er", "1f", 0, 0.5, 0.5], ["Pu", "1g", 0.5, 0, 0.5], ["Te", "2m", 0.2294, 0, 0.7104], ["Te", "2n", 0.2545, 0.5, 0.2869]], "relaxed_in": "r²SCAN+rVV10", "before_relaxation": {"source": "a calculated one from the Alexandria database", "space_group": "P2/m", "cell": {"a": 7.852, "b": 4.522, "c": 8.611, "beta": 107.67}, "sites": [["K", "1a", 0, 0, 0], ["K", "1e", 0.5, 0.5, 0], ["Er", "1f", 0, 0.5, 0.5], ["Pu", "1g", 0.5, 0, 0.5], ["Te", "2m", 0.2299, 0, 0.7077], ["Te", "2n", 0.2588, 0.5, 0.2918]]}}, "values": {"formation_energy_eV_per_atom": -1.546, "energy_above_hull_meV_per_atom": 2, "band_gap_eV": 0.77, "gap_is_direct": false, "least_direct_gap_eV": 0.9, "density_g_per_cm3": 5.86, "volume_Å3_per_atom": 35.43, "magnetic_order_without_4f_moments": "antiferromagnetic", "kind_of_order_is_decided_in_this_method": true, "net_moment_without_4f_moments_μB_per_formula_unit": 0.0, "band_gap_with_spin_orbit_eV": 0.63, "dimensions_of_bonding": 3, "is_polar": false, "nearest_neighbours_Å": {"Er–Te": 3.07, "Pu–Te": 3.14, "K–Te": 3.45}, "neighbours": {"K1": "6 Te (2 at 3.45 and 4 at 3.46 Å) [KTe₆ octahedron, angles 79 to 101°]", "K2": "6 Te (4 at 3.52 and 2 at 3.53 Å) [KTe₆ octahedron, angles 79 to 101°]", "Er": "6 Te (2 at 3.07 and 4 at 3.08 Å) [ErTe₆ octahedron, angles 86 to 94°]", "Pu": "6 Te (4 at 3.14 and 2 at 3.16 Å) [PuTe₆ octahedron, angles 86 to 94°]", "Te1": "2 Er at 3.08 Å, 1 Pu at 3.16 Å and 3 K (1 at 3.45 and 2 at 3.52 Å)", "Te2": "1 Er at 3.07 Å, 2 Pu at 3.14 Å and 3 K (2 at 3.46 and 1 at 3.53 Å)"}, "lowest_mixture_of_other_formulas": [{"formula": "KErTe2", "space_group": "R-3m", "share_of_atoms": 0.5, "formation_energy_eV_per_atom": -1.638, "structure_is_from": "the Materials Project"}, {"formula": "KPuTe2", "space_group": "R-3m", "share_of_atoms": 0.5, "formation_energy_eV_per_atom": -1.457, "structure_is_from": "Alexandria"}], "energy_above_that_mixture_meV_per_atom": 2}, "notes_on_the_results": {"notes": ["Through its 6 Te, Er shares edges with 2 Er and 4 Pu. Through its 6 Te, Pu shares edges with 4 Er and 2 Pu. That count leaves out K.", "The formation energy is relative to bcc K, hcp Er (taken without spin, though weak 5d moments would lower that metal by about 20 meV per atom in r²SCAN with 4f frozen), distorted δ-Pu (not its usual form, antiferromagnetic in r²SCAN+rVV10, unlike the real metal) and trigonal Te.", "In VASP's r²SCAN, the gap with spin–orbit coupling is 0.67 eV, against 0.81 eV without it. Its band edges weren't searched for again with spin–orbit coupling, so its gap with that may be too wide."]}, "run_times": {"relaxation_and_ground_state": ["The learned potential PET-OMat, first guess at the structure, which DFT may not use (8 atoms): 7 s on 4 vCPUs (Intel Xeon).", "Our DFT code, r²SCAN+rVV10 single point, 7 runs (8 atoms, spin-polarised): from 93 s to 2.2 min (both of those: 80 k-points, light settings) on 4 vCPUs (Intel Xeon), summing to 14 min.", "Our DFT code, r²SCAN+rVV10 single point, 12 runs (spin-polarised): from 33 s (16 atoms, 40 k-points, light settings) to 21 min (32 atoms, 42 k-points) on 16 vCPUs, summing to 35 min.", "Our DFT code, r²SCAN+rVV10 relaxation, 7 runs (spin-polarised): from 49 s (8 atoms, 140 k-points, 3 steps) to 22 min (32 atoms, 24 k-points, 8 steps) on 16 vCPUs, summing to 55 min.", "Our DFT code, r²SCAN+rVV10 single point with band energies, 2 runs (16 atoms, 84 k-points, spin-polarised): 4.2 min (bands at 89 k-points) and 5.3 min (bands at 14 k-points) on 16 vCPUs (Intel Xeon)."]}}